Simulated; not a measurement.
{"formula": "Y2Te3", "space_group": "P2_1/m", "property": "spin–orbit splittings at the band edges", "method": {"name": "r²SCAN with spin–orbit coupling", "program": "dft", "known_error": "In our tests on 11 semiconductors with no atom heavier than tellurium, r²SCAN's split-off energies were typically 5% under the measured ones (in Carrier and Wei, arXiv:cond-mat/0403409), while its gaps are usually too narrow, and its spin splittings have had only one test against measurement (Sakano et al., arXiv:1205.3005)."}, "notes": ["The bands, and so the gap, were made self-consistent with spin–orbit coupling, with no atom moved.", "The crystal has an inversion, which with time reversal keeps every level twofold, so no band's spins are split.", "Coordinates of k are in the reciprocal axes of the conventional cell.", "The remaining notes are on the crystal's structure and ground state.", "Without spin–orbit coupling, a narrow gap in r²SCAN+rVV10 of a compound of Sb, Te, Hg or Tl can be too wide as well as too narrow.", "With spin–orbit coupling a gap in r²SCAN+rVV10 is usually too narrow, so it needn't be nearer the real one than the gap without."], "caution": "The crystal's structure or ground state is in some doubt; see the notes after the results.", "structure": {"cell": {"a": 7.549, "b": 4.354, "c": 10.895, "beta": 101.52}, "sites": [["Y", "2e", 0.1409, 0.25, 0.1435], ["Y", "2e", 0.2679, 0.25, 0.5167], ["Te", "2e", 0.5211, 0.25, 0.3263], ["Te", "2e", 0.7515, 0.25, 0.0123], ["Te", "2e", 0.9533, 0.25, 0.6589]], "relaxed_in": "r²SCAN+rVV10", "starting_structure": "a calculated one from the Alexandria database"}, "values": {"r²SCAN_gap_without_the_coupling_eV": 1.1, "r²SCAN_gap_with_the_coupling_eV": 0.86, "valence_top_at": "Γ", "conduction_bottom_at": "near k = (0.08, 0, 0.17)", "valence_spin_splitting_meV": 0, "valence_spin_splitting_coefficient_α_eV_Å": 0, "conduction_spin_splitting_meV": 0, "conduction_spin_splitting_coefficient_α_eV_Å": 0}, "ground_state": {"method": "r²SCAN+rVV10", "program": "dft", "energy_above_hull_meV_per_atom": 46, "magnetic_order": "none"}, "notes_on_the_results": {"notes": ["Without the coupling, the valence edge at Γ has three levels within 138 meV. With it, the second pair of levels there lies 83 meV lower than the first, and the third 856 meV lower. The closest fit to one threefold level has a split-off energy of 809 meV. That doesn't count as a value, since without the coupling another level lies 758 meV lower, and the coupling here may be strong enough to mingle the two.", "Without the coupling, the conduction edge isn't a threefold level that lies clear of the other bands, so it gets no split-off energy.", "The remaining notes are on the crystal's structure and ground state.", "The crystal lies 46 meV per atom above another structure of this formula, one from the Materials Project in space group Fddd."]}, "run_times": {"this_property": ["r²SCAN single point, 2 runs (10 atoms): 15 s (30 k-points) and 42 s (120 k-points) on 4 vCPUs (Intel Xeon).", "r²SCAN single point with band energies (10 atoms, 30 k-points, bands at 84 k-points): 8 s on 16 vCPUs (AMD EPYC).", "r²SCAN single point with band energies, 2 runs (10 atoms, 30 k-points): 19 s (bands at 8 k-points) and 28 s (bands at 27 k-points) on 4 vCPUs (Intel Xeon).", "r²SCAN+SOC single point with band energies (10 atoms, 30 k-points, with a search for the band edges over many further k-points): 17 s on 16 vCPUs (Intel Xeon).", "Together these used 14 vCPU-minutes."]}}